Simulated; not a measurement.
{"formula": "La2NiIr3Sn4", "space_group": "P-4m2", "property": "orbital make-up of the electronic states", "method": {"name": "r²SCAN, with Löwdin's projections of the states", "program": "our DFT code", "known_error": "In our tests on 61 crystals, our DFT code and VASP agreed within 0.05 eV on a centre and 1 point on a share nine times in ten, but another choice of orbitals often changes a share by 10 to 60% of itself, and typically moves a centre by 0.1 eV, or by 0.3 for an early metal's d and 0.7 for a metal's p."}, "notes": ["Our DFT code projects the states on free atoms' orbitals, made orthogonal by Löwdin's method, and our own script averages over energy, so counts and shares are approximate.", "A shell's centre is the mean energy of the middle 80% of its filled states, over all its element's atoms, and its marks are the means around their 10% and 90% points. Its count includes its share of the bonds, so a formally empty shell has one too.", "Energies are from the Fermi level, and states are counted down to −12 eV, or −17 for La 5d, Sn 5s and Sn 5p. A shell may have gaps between its marks, so its centre is a mean and needn't be a level. Weight in a distant band can pull a mark far out, and the centre too.", "Densities of states are of both spins, and are converged to about 5%, except beside narrow peaks and in dips. Those at the Fermi level are averaged over about 0.1 eV, so beside a steep edge they take in its tail.", "The rest of the states lies in shells that aren't named, such as most elements' outer s, or in no orbital, as between the atoms. Most metals' empty p shells aren't projected on, so their neighbours' counts and shares take in part of that weight.", "The d shell of La is wide enough to take in part of the neighbours' states, so its weight in the filled states and at the Fermi level can be too high.", "The f shell of La is empty in the free atom, so its count is mixed in from other states, and its weight in the filled states and at the Fermi level depends much on the projection.", "These states are calculated without spin–orbit coupling, which would split Ir 5d and Sn 5p."], "caution": "The crystal's structure or ground state is in some doubt; see the notes after the results.", "structure": {"cell": {"a": 4.506, "c": 10.733}, "sites": [["La", "2g", 0, 0.5, 0.2483], ["Ni", "1a", 0, 0, 0], ["Ir", "1b", 0.5, 0.5, 0], ["Ir", "2g", 0, 0.5, 0.633], ["Sn", "1c", 0.5, 0.5, 0.5], ["Sn", "1d", 0, 0, 0.5], ["Sn", "2g", 0, 0.5, 0.8752]], "relaxed_in": "r²SCAN", "starting_structure": "a calculated one from the Alexandria database"}, "values": {"filled_shells": {"La 5d": {"electrons_per_atom": 2.1, "centre_eV": -2.42, "lower_mark_eV": -7.0, "upper_mark_eV": -0.3}, "La 4f": {"electrons_per_atom": 0.2, "centre_eV": -1.66, "lower_mark_eV": -4.4, "upper_mark_eV": -0.2}, "Ni 3d": {"electrons_per_atom": 8.9, "centre_eV": -1.93, "lower_mark_eV": -3.1, "upper_mark_eV": -1.1}, "Ir 5d": {"electrons_per_atom": 8.2, "centre_eV": -2.54, "lower_mark_eV": -4.4, "upper_mark_eV": -1.1}, "Sn 5s": {"electrons_per_atom": 1.3, "centre_eV": -7.98, "lower_mark_eV": -9.7, "upper_mark_eV": -3.4}, "Sn 5p": {"electrons_per_atom": 2.7, "centre_eV": -3.31, "lower_mark_eV": -6.0, "upper_mark_eV": -0.6}}, "states_at_the_fermi_level_per_eV_per_atom": 0.59, "mean_states_per_eV_per_atom_in_ranges_from_the_fermi_level": {"−1.5 to 0 eV": 0.7, "−0.3 to 0 eV": 0.67, "0 to 0.3 eV": 0.59, "0 to 1.5 eV": 0.47}, "shares_at_the_fermi_level_percent": {"Ir 5d": 28, "Sn 5p": 25, "La 5d": 23, "Ni 3d": 11, "La 4f": 3, "Sn 5s": 3, "the rest": 7}, "states_at_the_fermi_level_per_eV_per_atom_of_its_element": {"La 5d": 0.69, "La 4f": 0.08, "Ni 3d": 0.64, "Ir 5d": 0.55, "Sn 5s": 0.04, "Sn 5p": 0.37}}, "ground_state": {"method": "r²SCAN", "program": "our DFT code", "energy_above_hull_meV_per_atom": 29, "magnetic_order": "antiferromagnetic"}, "notes_on_the_results": {"notes": ["Within 1.5 eV of the Fermi level the density of states, per eV and atom and averaged over about 0.1 eV, is highest (1.30) at the lower end of that range. Within 1.5 eV of the Fermi level it is lowest (0.32) at +1.40 eV.", "The remaining notes are on the crystal's structure and ground state.", "Only some starts reach its moments, and DFT often gives such a metal moments that the real one lacks, so this one's may not be real."]}, "run_times": {"this_property": ["Our DFT code, r²SCAN single point with density of states (20 atoms, 192 k-points, 675-point k-mesh for the density of states, spin-polarised): 3.2 min on 16 vCPUs (AMD EPYC)."]}}